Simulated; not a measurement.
{"formula": "RbNaS", "space_group": "P4/nmm", "property": "point defect", "of": {"defect": "S vacancy"}, "method": {"name": "HSE06 supercell at one k-point, with the atoms held where r²SCAN+rVV10 left them after a search in PBEsol, and corrected for its size", "program": "VASP 6.6.1, with our DFT code for the band gap and the permittivities, and pydefect 0.10.1 for the correction", "known_error": "Seven anion vacancies' levels were 0.5 eV from measured ones on average."}, "notes": ["Charges from +2 to 0 were calculated, in a supercell of 48 atoms whose images lie 12.0 Å apart. There, at one mean-value k-point, away from Γ, VASP relaxed six defect structures with PBEsol, and then, with r²SCAN+rVV10, the best at each charge that the defect held. A relaxation stops, often at its first step in the second functional, once it is predicted to gain under 4 meV more in the first or 8 meV in the second, and that gain is counted. One that runs out of steps may have up to 50 meV left. The size correction (after Kumagai and Oba) uses a static permittivity of 6.9 to 7.6 by axis.", "The remaining notes are on the crystal's structure and ground state.", "The gap in r²SCAN+rVV10 is typically 20 to 30% too narrow, by our tests."], "caution": "Some of these results are doubtful; see the notes after them.", "values": {"host_band_gap_eV": 3.46, "stable_charges": [2, 1, 0], "further_charges_may_be_stable": true, "transition_levels": [{"charges": "+2/+1", "above_valence_band_eV": 1.27, "below_conduction_band_eV": 2.2}, {"charges": "+1/0", "above_valence_band_eV": 2.48, "below_conduction_band_eV": 0.99}]}, "structure": {"origin_choice": 2, "cell": {"a": 4.664, "c": 7.508}, "sites": [["Rb", "2c", 0.25, 0.25, 0.3509], ["Na", "2a", 0.75, 0.25, 0], ["S", "2c", 0.25, 0.25, 0.7943]], "relaxed_in": "r²SCAN+rVV10", "starting_structure": "a measured one from the Crystallography Open Database"}, "ground_state": {"method": "r²SCAN+rVV10", "program": "our DFT code", "energy_above_hull_meV_per_atom": 0, "magnetic_order": "none"}, "notes_on_the_results": {"notes": ["VASP then ran HSE06 on three of the defect's structures and on the perfect cell, with the atoms held. Those are the states that were stable in r²SCAN or might become so, and the hybrid hasn't tested any other charge. The valence-band top is the perfect cell's highest level, moved by r²SCAN's step from its k-point to the true top, and the gap of 3.5 eV is HSE06's by our DFT code.", "As the Fermi level rises through the gap, the defect's charge goes from +2 to +1, then 0. (+2/+1) lies 1.27 eV above the valence-band top and 2.20 eV below the conduction-band bottom. (+1/0) lies 2.48 eV above the valence-band top and 0.99 eV below the conduction-band bottom. No negative state was found to be stable in the gap.", "Counting from the valence-band top, the study from r²SCAN+rVV10's energies, in the same gap, has (+2/+1) at 1.17 eV; (+1/0) at 2.50 eV.", "At a charge of +2, its 4 nearest Na (at first 2.80 Å away) move about 0.35 Å outwards, and its nearest Rb (at first 3.33 Å away) moves about 0.2 Å outwards. At a charge of +1, with one unpaired electron and 55% of the atoms' spin on five Rb and two S, its 4 nearest Na (at first 2.80 Å away) move about 0.15 Å outwards, and its nearest Rb (at first 3.33 Å away) moves about 0.1 Å outwards. At a charge of 0, its 4 nearest Na (at first 2.80 Å away) move about 0.05 Å outwards, and its nearest Rb (at first 3.33 Å away) moves about 0.05 Å outwards.", "No run was made at a negative charge, since the search stops where PBEsol shows no level of the defect's own for more electrons, so such a state isn't ruled out.", "HSE06 often makes so wide a gap too narrow, by a few tenths of an eV or, in the widest, by over 2 eV, so levels may lie further from one edge or both than is given, and one just inside the true gap may be missed.", "The remaining notes are on the crystal's structure and ground state.", "Learned potentials relaxed some other structures of this formula and put them higher, and DFT didn't calculate them, so one may still be lower."]}, "run_times": {"this_property": ["Our DFT code, r²SCAN single point, 2 runs (6 atoms): 6 s (75 k-points) and 9 s (256 k-points) on 4 vCPUs (AMD EPYC).", "Our DFT code, r²SCAN single point with band energies, 3 runs (6 atoms, 75 k-points): from 4 s (bands at 5 k-points) to 10 s (bands at 63 k-points) on 4 vCPUs (AMD EPYC), summing to 22 s.", "Our DFT code, HSE06 single point (6 atoms, 32 k-points): 8 s on 16 vCPUs (Intel Xeon).", "Our DFT code, r²SCAN single point with band energies (6 atoms, 128 k-points, bands at 4 k-points): 5 s on 4 vCPUs (Intel Xeon).", "Our DFT code, r²SCAN DFPT Γ-point phonons, permittivity and Born charges with their ground state (6 atoms, 75 k-points, further k-points of its own for the field's response): 22 s on 4 vCPUs (Intel Xeon).", "pydefect, finite-size charge corrections, 8 runs: 2 to 3 s each on 4 vCPUs, summing to 17 s.", "Its runs, timed or not, include those on the perfect crystal, and the semilocal search for the defect's structures."]}}